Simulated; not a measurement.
{"formula": "Ca5Au2Cd", "space_group": "I4/mcm", "property": "relaxed structure and formation energy", "method": {"name": "r²SCAN", "program": "dft", "known_error": "On alloys and other crystals with few anions or none in our tests, it missed measured formation enthalpies by 0.05 eV per atom and volumes by 1.5% on average. Its competing phases and elements may have used any of our builds. Put on one zero, their energies agreed within 0.13 meV per atom in nine of ten, but about one magnetic run in fifty ended in another state."}, "notes": ["A learned potential took the relaxation's first steps, and DFT finished it. No distortion of lower symmetry was looked for, except any that an order of spins or orbitals brings, so the crystal may be unstable against one.", "The values with spin–orbit coupling rest on a further run, with no atom moved. All the others leave it out.", "The hull is built from a list of measured and predicted phases of these elements, in the same method. Most of those were relaxed by a learned potential and then loosely by DFT, which in a few left the potential's cell as it was.", "In our tests the cohesive energies of 22 transition metals missed by 0.4 eV per atom on average, and a compound carries its elements' errors in proportion.", "The states at the Fermi level are averaged over about 0.1 eV.", "A label such as Ca1 counts that element's sites, in the structure's order.", "The formation energy is relative to fcc Ca, fcc Au and hcp Cd.", "Our list of phases has no other structure of this formula, so none was compared."], "values": {"formation_energy_eV_per_atom": -0.596, "energy_above_hull_meV_per_atom": 0, "cohesive_energy_eV_per_atom": 2.89, "band_gap_eV": 0.0, "states_at_fermi_level_per_eV_per_atom": 0.66, "unenhanced_sommerfeld_coefficient_mJ_per_K2_per_mol_of_atoms": 1.57, "density_g_per_cm3": 5.0, "volume_Å3_per_atom": 29.35, "magnetic_order": "none", "formation_energy_with_spin_orbit_eV_per_atom": -0.604, "band_gap_with_spin_orbit_eV": 0.0, "states_at_fermi_level_with_spin_orbit_per_eV_per_atom": 0.69, "dimensions_of_bonding": 3, "is_polar": false, "nearest_neighbours_Å": {"Au–Au": 2.97, "Ca–Au": 3.08, "Ca–Cd": 3.4}, "neighbours": {"Ca1": "4 Au at 3.15 Å, 8 Ca at 3.62 Å and 2 Cd at 3.63 Å", "Ca2": "3 Au (1 at 3.08 and 2 at 3.14 Å), 2 Cd at 3.40 Å and 4 Ca (2 at 3.62, 1 at 3.75 and 1 at 3.76 Å)", "Au": "1 Au at 2.97 Å and 8 Ca (2 at 3.08, 4 at 3.14 and 2 at 3.15 Å)", "Cd": "10 Ca (8 at 3.40 and 2 at 3.63 Å)"}, "lowest_mixture_of_other_formulas": [{"formula": "Ca5Au3", "space_group": "I4/mcm", "share_of_atoms": 0.4, "formation_energy_eV_per_atom": -0.71, "structure_is_from": "the Materials Project"}, {"formula": "Ca5Au2", "space_group": "C2/c", "share_of_atoms": 0.35, "formation_energy_eV_per_atom": -0.573, "structure_is_from": "the Materials Project"}, {"formula": "CaCd", "space_group": "Pm-3m", "share_of_atoms": 0.25, "formation_energy_eV_per_atom": -0.374, "structure_is_from": "the Materials Project"}], "energy_above_that_mixture_meV_per_atom": -18}, "structure": {"cell": {"a": 8.039, "c": 14.533}, "sites": [["Ca", "4c", 0, 0, 0], ["Ca", "16l", 0.1655, 0.6655, 0.1393], ["Au", "8h", 0.3694, 0.8694, 0], ["Cd", "4a", 0, 0, 0.25]], "relaxed_in": "r²SCAN", "before_relaxation": {"source": "a calculated one from the Materials Cloud three-dimensional crystals database, as copied in the data set Massive Atomic Diversity", "space_group": "I4/mcm", "cell": {"a": 7.945, "c": 14.348}, "sites": [["Ca", "4c", 0, 0, 0], ["Ca", "16l", 0.1656, 0.6656, 0.1396], ["Au", "8h", 0.3699, 0.8699, 0], ["Cd", "4a", 0, 0, 0.25]]}}, "notes_on_the_results": {"notes": ["The relaxed crystal is itself among the listed phases, one built by analogy with a form of Ca₅Cu₂Cd.", "No lower state came from starting with parallel spins. The relaxation ended with a net 0.07 μB in its cell of 16 atoms, which counts as only a trace, so the final run had no spin."]}, "run_times": {"relaxation_and_ground_state": ["r²SCAN single point (16 atoms, 3×3×3 k-mesh, spin-polarised): 66 s on 4 vCPUs (AMD EPYC).", "r²SCAN relaxation, 2 runs (16 atoms, 5×5×5 k-mesh, spin-polarised, 4 steps): 47 to 62 s each on 16 vCPUs (AMD EPYC).", "r²SCAN single point, 4 runs (16 atoms): from 14 s (75 k-points, light settings) to 31 s (75 k-points, spin-polarised, light settings) on 4 vCPUs (AMD EPYC), summing to 1.7 min.", "r²SCAN single point with band energies (16 atoms, 5×5×5 k-mesh, bands at 61 k-points): 15 s on 16 vCPUs (AMD EPYC).", "r²SCAN single point with density of states (16 atoms, 75 k-points, 600-point k-mesh for the density of states): 19 s on 16 vCPUs (AMD EPYC).", "r²SCAN+SOC single point with density of states (16 atoms, 75 k-points, 600-point k-mesh for the density of states): 75 s on 16 vCPUs (AMD EPYC).", "Together these used 69 vCPU-minutes."]}}